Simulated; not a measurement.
{"formula": "CaSeO4", "space_group": "P2_1/c", "property": "Seebeck coefficient against doping and temperature", "of": {"carriers": "holes"}, "method": {"name": "Boltzmann equation at a constant relaxation time, on r²SCAN's bands with spin–orbit coupling", "program": "The DFT code and BoltzTraP2 26.3.1", "known_error": "In our only tests with gaps over 1 eV in r²SCAN, on three oxides and TiCoSb, whose gaps reach 2.2 eV, it fell short of all 14 measured coefficients, typically by a third."}, "notes": ["BoltzTraP2 interpolated the bands from 149 k-points that symmetry leaves distinct, and misses further points near the edges by about 1 meV.", "Each mass is that of one parabolic band with as many holes and the same conductivity or Seebeck coefficient.", "The values without an axis are for grains of all orientations side by side. In so low a symmetry the axes are the conductivity's principal ones, which are found anew at each doping and temperature.", "While one sign of carrier conducts, the coefficient depends on how the relaxation time changes with energy, and not on its length. The second set of values has scattering in proportion to the density of states, which in doped crystals missed measurements by more, nearly always falling short, and sometimes had the wrong sign.", "Doping only moves the Fermi level in the static crystal's bands, which is crude at 10²¹ per cm³. Phonon drag and polarons are left out, and whether the crystal can be so doped or so heated isn't calculated.", "The remaining notes are on the crystal's structure and ground state.", "A real form can lie above another if it is made at high pressure or temperature. DFT can also misrank two forms, as r²SCAN puts rutile above anatase, and hcp Co above bcc.", "The gap in r²SCAN is typically 20 to 30% too narrow, by our tests."], "caution": "Some of these results are doubtful; see the notes after them.", "structure": {"cell": {"a": 6.691, "b": 7.088, "c": 8.316, "beta": 127.12}, "sites": [["Ca", "4e", 0.1876, 0.149, 0.2788], ["Se", "4e", 0.3107, 0.6621, 0.195], ["O", "4e", 0.1197, 0.6546, 0.607], ["O", "4e", 0.1772, 0.5008, 0.2438], ["O", "4e", 0.3432, 0.6018, 0.0208], ["O", "4e", 0.3993, 0.2095, 0.1131]], "relaxed_in": "r²SCAN", "starting_structure": "a calculated one from the Materials Project"}, "values": {"net_doping_per_cm3": [1e+18, 1e+19, 1e+20, 1e+21], "seebeck_coefficient_microvolt_per_K": {"300 K": [764, 565, 368, 174], "600 K": [826, 628, 429, 232], "900 K": [862, 664, 466, 268]}, "seebeck_coefficient_with_scattering_by_density_of_states_microvolt_per_K": {"300 K": [712, 514, 318, 139], "600 K": [797, 599, 401, 207], "900 K": [842, 644, 446, 250]}, "seebeck_coefficient_by_axis_microvolt_per_K": {"best conducting": {"300 K": [783, 584, 386, 187], "600 K": [822, 624, 426, 225], "900 K": [852, 653, 455, 256]}, "second": {"300 K": [743, 544, 347, 156], "600 K": [826, 628, 430, 236], "900 K": [869, 671, 472, 276]}, "third": {"300 K": [768, 570, 372, 177], "600 K": [835, 637, 439, 242], "900 K": [876, 677, 479, 282]}}, "conductivity_over_relaxation_time_1e18_per_ohm_m_s": {"300 K": [0.003, 0.03, 0.3, 2.7], "600 K": [0.0021, 0.021, 0.21, 2.0], "900 K": [0.0016, 0.016, 0.16, 1.5]}, "conductivity_over_relaxation_time_by_axis_1e18_per_ohm_m_s": {"best conducting": {"300 K": [0.0039, 0.039, 0.39, 3.9], "600 K": [0.0029, 0.029, 0.29, 2.7], "900 K": [0.0021, 0.021, 0.21, 2.0]}, "second": {"300 K": [0.0038, 0.038, 0.38, 3.2], "600 K": [0.0024, 0.024, 0.24, 2.2], "900 K": [0.0019, 0.019, 0.19, 1.8]}, "third": {"300 K": [0.0013, 0.013, 0.13, 1.2], "600 K": [0.00097, 0.0097, 0.096, 0.91], "900 K": [0.00078, 0.0078, 0.078, 0.75]}}, "fermi_level_below_the_valence_band_top_eV": {"300 K": [-0.17, -0.11, -0.05, 0.02], "600 K": [-0.4, -0.28, -0.16, -0.03], "900 K": [-0.64, -0.47, -0.29, -0.1]}, "conductivity_mass_in_electron_masses": {"300 K": [9.3, 9.3, 9.4, 10], "600 K": [13, 13, 14, 14], "900 K": [18, 18, 18, 19]}, "seebeck_mass_in_electron_masses": {"300 K": [8.1, 8.1, 8.1, 7.6], "600 K": [6.6, 6.6, 6.5, 6.3], "900 K": [5.8, 5.8, 5.8, 5.6]}, "highest_power_factor_over_relaxation_time_1e10_W_per_m_K2_s": {"300 K": 8.3, "600 K": 11, "900 K": 11}, "doping_at_that_power_factor_per_cm3": {"300 K": 9e+20, "600 K": 1e+21, "900 K": 1e+21}, "seebeck_coefficient_at_that_power_factor_microvolt_per_K": {"300 K": 180, "600 K": 232, "900 K": 268}, "gap_of_these_bands_eV": 4.54}, "ground_state": {"method": "r²SCAN", "program": "dft", "energy_above_hull_meV_per_atom": 8, "magnetic_order": "none"}, "notes_on_the_results": {"notes": ["The holes are so heavy that they may hop rather than move in bands, which the calculation assumes.", "The bands have a gap of 4.54 eV, against a gap of 4.54 eV without spin–orbit coupling.", "Within 0.3 eV of their top, the valence bands have maxima at Γ (one valley), at a point near k = (0.5, 0.3, −0.5) (2 valleys, 0.17 eV lower) and at a point near k = (0.32, 0.5, −0.53) (one valley, 0.19 eV lower). Here k is in the reciprocal axes of the conventional cell. Valleys with a barrier of under 15 meV between them count as one.", "The highest power factor is sought among the dopings of 10¹⁷ to 10²¹ per cm³ that give the coefficient the carriers' own sign, and leave the Fermi level within 0.5 eV of the gap. At 600 and 900 K it is still rising at one of those limits.", "The remaining notes are on the crystal's structure and ground state.", "The crystal lies 8 meV per atom above another structure of this formula, one from the Materials Project in space group Cmce."]}, "run_times": {"this_property": ["r²SCAN+SOC single point with band energies, 3 runs (24 atoms, 36 k-points): from 31 s (bands at 44 k-points) to 65 s (bands at 87 k-points) on 16 vCPUs (AMD EPYC), summing to 2.1 min.", "BoltzTraP2, band interpolation and Boltzmann transport (24 atoms, 18 bands, 149 irreducible k-points): 6 s on 4 vCPUs (AMD EPYC).", "BoltzTraP2, band interpolation and search for valleys (24 atoms, 18 bands, 149 irreducible k-points): 3 s on 4 vCPUs (AMD EPYC).", "Together these used 34 vCPU-minutes."]}}